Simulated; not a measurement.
{"formula": "Y5In3S", "space_group": "P6_3/mcm", "property": "phonon-limited electrical resistivity", "method": {"name": "An attempt at harmonic phonons and their coupling to each spin's electrons by linear response in PBEsol, without spin–orbit coupling", "program": "dft", "known_error": "It leaves out magnons and disorder of the spins, and in our tests it gave 0.24 to 0.79 times the measured resistivities of seven magnets that are ordered at 300 K, and Fe's current a polarisation of 21%, against 77% measured in a film (arXiv:2412.20531)."}, "notes": ["It's in PBEsol since we don't run r²SCAN's linear response on magnets."], "caution": "The crystal's structure or ground state is in some doubt; see the notes after the results.", "values": {"resistivity_300K_microohm_cm": null}, "structure": {"cell": {"a": 9.137, "c": 6.677}, "sites": [["Y", "4d", "1/3", "2/3", 0], ["Y", "6g", 0.2421, 0, 0.25], ["In", "6g", 0.5955, 0, 0.25], ["S", "2b", 0, 0, 0]], "relaxed_in": "r²SCAN", "starting_structure": "a guess, made by putting other elements into another crystal's structure, and relaxing or resizing it with learned potentials"}, "ground_state": {"method": "r²SCAN", "program": "dft", "energy_above_hull_meV_per_atom": 0, "magnetic_order": "ferromagnetic", "kind_of_order_is_decided_in_this_method": false}, "notes_on_the_results": {"notes": ["No value is given. PBEsol loses its moments, so the response would be of another state than the ground state's. Either state may be the real one.", "The remaining notes are on the crystal's structure and ground state.", "The magnetic order is undecided, since the lowest states are too close to rank with confidence. DFT often gives a metal weak moments that the real one lacks, so this one's may not be real."]}, "run_times": {"this_property": ["PBEsol single point, 2 runs (18 atoms): 25 s (36 k-points, spin-polarised) and 27 s (288 k-points) on 4 vCPUs (Intel Xeon).", "PBEsol single point (18 atoms, 288 k-points, spin-polarised): 20 s on 16 vCPUs (Intel Xeon).", "PBEsol relaxation (18 atoms, 96 k-points, 6 steps): 16 s on 16 vCPUs (Intel Xeon).", "Together these used 13 vCPU-minutes."]}}